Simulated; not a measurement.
{"formula": "La5Co2", "space_group": "C2/c", "property": "electric field gradients and quadrupole couplings", "method": {"name": "r²SCAN", "program": "dft", "known_error": "In our tests on 74 crystals, 83 quadrupole couplings of various elements lay typically 10% from the measured ones, and within 25% four times in five, though small ones can be far off."}, "notes": ["The gradients are for atoms at rest. Vzz is the tensor's principal value of largest size. A coupling is the size of eQVzz/h, for the isotope's tabulated quadrupole moment Q (Stone, IAEA, INDC(NDS)-0833, 2021). A site's number counts its element's sites in the structure's order.", "The remaining notes are on the crystal's structure and ground state.", "r²SCAN puts the magnetic metals Cr, Fe and Co too low in energy beside many of their compounds, so one that has been made can seem unstable, most of all where that element is among its competing phases."], "caution": "Some of these results are doubtful; see the notes after them.", "structure": {"cell": {"a": 16.585, "b": 6.858, "c": 7.046, "beta": 92.93}, "sites": [["La", "4e", 0, 0.0842, 0.25], ["La", "8f", 0.092, 0.3728, 0.883], ["La", "8f", 0.2156, 0.0705, 0.3478], ["Co", "8f", 0.1095, 0.2163, 0.5921]], "relaxed_in": "r²SCAN", "starting_structure": "a calculated one from the Alexandria database"}, "values": {"sites": {"La1": {"Vzz_1e21_V_per_m2": -4.93, "asymmetry": 0.7, "isotope": "139La", "quadrupole_coupling_size_MHz": 24.5, "highest_NQR_line_MHz": 4.98}, "La2": {"Vzz_1e21_V_per_m2": 10.8, "asymmetry": 0.75, "isotope": "139La", "quadrupole_coupling_size_MHz": 53.7, "highest_NQR_line_MHz": 10.8}, "La3": {"Vzz_1e21_V_per_m2": 8.79, "asymmetry": 0.59, "isotope": "139La", "quadrupole_coupling_size_MHz": 43.8, "highest_NQR_line_MHz": 9.04}, "Co": {"Vzz_1e21_V_per_m2": 11.2, "asymmetry": 0.13, "Vzz_axis": "towards a neighbouring La", "isotope": "59Co", "quadrupole_coupling_size_MHz": 114, "highest_NQR_line_MHz": 24.4}}}, "ground_state": {"method": "r²SCAN", "program": "dft", "energy_above_hull_meV_per_atom": 29, "magnetic_order": "none"}, "notes_on_the_results": {"notes": ["Among the atoms of Co, Vzz lies along 2 different directions.", "By Löwdin's projections, Co's d orbitals hold 7.95 electrons, and dxy + dx²−y² − (dxz + dyz)/2 − dz² is +0.07, with z along the axis of Vzz. These counts move charge from anions to cations, so they compare only between sites with like neighbours, and to about 0.03 electron. A positive imbalance makes Vzz more positive, but uneven p orbitals, which aren't counted, often outweigh it.", "At La1, La2 and La3, a coarser mesh of k-points may change the gradient by up to a quarter, or by 0.04 × 10²¹ V/m² where it is small."]}, "run_times": {"this_property": ["r²SCAN single point with electric field gradients, 2 runs (14 atoms): 23 s (240 k-points) and 42 s (480 k-points) on 16 vCPUs (AMD EPYC).", "r²SCAN single point (14 atoms, 240 k-points): 46 s on 16 vCPUs (Intel Xeon).", "Together these used 30 vCPU-minutes."]}}